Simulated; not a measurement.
{"formula": "La4CoSnBi", "space_group": "Cmcm", "property": "plasma frequency and Fermi velocity", "method": {"name": "r²SCAN", "program": "The DFT code and BoltzTraP2 26.3.1", "known_error": "In our tests on 28 metals, its plasma frequencies missed the measured ones by 13% in the median and were mostly too high, most of all in the magnets Fe and FeSn, at 1.7 and 2.6 times the measured."}, "notes": ["BoltzTraP2 interpolated the bands from 4170 irreducible k-points. The sums over the Fermi surface are at 300 K, without spin–orbit coupling. The plasma frequency is Drude's, unscreened. All electrons are taken to have one mean free path λ, which isn't calculated. Correlations that make electrons heavier are left out.", "The remaining notes are on the crystal's structure and ground state.", "r²SCAN puts the magnetic metals Cr, Fe and Co too low in energy beside many of their compounds, so one that has been made can seem unstable, most of all where that element is among its competing phases."], "values": {"plasma_frequency_eV": 2.27, "rms_fermi_velocity_1e5_m_per_s": 3.59, "resistivity_times_mean_free_path_1e-16_ohm_m2": 37.0, "lowest_plasma_frequency_eV": 1.56, "highest_plasma_frequency_eV": 2.6, "resistivity_times_mean_free_path_along_best_axis_1e-16_ohm_m2": 28.7, "resistivity_times_mean_free_path_along_worst_axis_1e-16_ohm_m2": 73.6}, "structure": {"cell": {"a": 7.086, "b": 17.838, "c": 7.092}, "sites": [["La", "4c", 0, 0.0753, 0.25], ["La", "4c", 0, 0.4197, 0.25], ["La", "8d", 0.25, 0.25, 0], ["Co", "4c", 0, 0.2508, 0.25], ["Sn", "4c", 0, 0.8906, 0.25], ["Bi", "4c", 0, 0.6075, 0.25]], "relaxed_in": "r²SCAN", "starting_structure": "a calculated one from the Alexandria database"}, "ground_state": {"method": "r²SCAN", "program": "dft", "energy_above_hull_meV_per_atom": 14, "magnetic_order": "none"}, "notes_on_the_results": {"notes": ["The plasma frequency is 2.60 eV along c, 2.51 along a and 1.56 along b, with a root mean square of 2.27. On their own k-mesh, these sums have 0.49 states per eV and atom at the Fermi level.", "The resistivity times λ is 28.7 × 10⁻¹⁶ Ω m² along c, 30.7 along a and 73.6 along b, with a harmonic mean of 37.0."]}, "run_times": {"this_property": ["r²SCAN single point with band energies, 15 runs (14 atoms, 120 k-points): from 21 s (bands at 37 k-points) to 2.0 min (bands at 1,043 k-points) on 16 vCPUs (AMD EPYC), summing to 18 min.", "BoltzTraP2, band interpolation and Boltzmann transport, 5 runs (14 atoms): from 2 s (6 bands, 37 irreducible k-points) to 16 s (9 bands, 1,495 irreducible k-points) on 4 vCPUs (AMD EPYC), summing to 28 s.", "BoltzTraP2, band interpolation and Boltzmann transport (14 atoms, 9 bands, 4,170 irreducible k-points): 66 s on 32 vCPUs (AMD EPYC).", "Together these used 5.4 vCPU-hours."]}}